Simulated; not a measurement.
{"formula": "VNiRuAl", "space_group": "F-43m", "property": "plasma frequency and Fermi velocity", "method": {"name": "r²SCAN", "program": "The DFT code and BoltzTraP2 26.3.1", "known_error": "In our tests on 28 metals, its plasma frequencies missed the measured ones by 13% in the median and were mostly too high, most of all in the magnets Fe and FeSn, at 1.7 and 2.6 times the measured."}, "notes": ["BoltzTraP2 interpolated the bands from 145 irreducible k-points. The sums over the Fermi surface are at 300 K, without spin–orbit coupling. The plasma frequency is Drude's, unscreened. All electrons are taken to have one mean free path λ, which isn't calculated. Correlations that make electrons heavier are left out.", "These are the figures of the magnetic order that is given, and can change much with that order.", "The remaining notes are on the crystal's structure and ground state.", "r²SCAN can give a metal moments that are too large, or that the real one lacks, and can choose the wrong order."], "values": {"plasma_frequency_eV": 2.09, "rms_fermi_velocity_1e5_m_per_s": 3.26, "resistivity_times_mean_free_path_1e-16_ohm_m2": 44.2, "spin_polarisation_of_current_percent": 100}, "structure": {"cell": {"a": 5.889}, "sites": [["V", "4a", 0, 0, 0], ["Ni", "4c", 0.25, 0.25, 0.25], ["Ru", "4d", 0.75, 0.75, 0.75], ["Al", "4b", 0.5, 0.5, 0.5]], "relaxed_in": "r²SCAN", "starting_structure": "a calculated one from the Open Quantum Materials Database"}, "ground_state": {"method": "r²SCAN", "program": "dft", "energy_above_hull_meV_per_atom": 65, "magnetic_order": "ferromagnetic"}, "notes_on_the_results": {"notes": ["The mean plasma frequency is 2.09 eV for the majority spin and 0.05 eV for the minority spin, which add in squares. In these sums the two spins have 0.20 and 0.00 states per eV and atom. With one relaxation time, the current's spin polarisation is 100%, in favour of the majority spin."]}, "run_times": {"this_property": ["r²SCAN single point with band energies, 3 runs (4 atoms, 16×16×16 k-mesh, spin-polarised): from 21 s (bands at 56 k-points) to 36 s (bands at 320 k-points) on 4 vCPUs (Intel Xeon), summing to 78 s.", "BoltzTraP2, band interpolation and Boltzmann transport, 2 runs (4 atoms, 8 bands): 7 s (56 irreducible k-points) and 9 s (145 irreducible k-points) on 4 vCPUs (AMD EPYC).", "Together these used 6.3 vCPU-minutes."]}}